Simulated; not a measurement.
{"formula": "ZnAl2Se4", "space_group": "I-42m", "property": "band gap", "method": {"name": "HSE06, without phonons or spin–orbit coupling, but for the values that name the coupling", "program": "dft", "known_error": "In our tests on 150 semiconductors to which it gave 1 to 4 eV, HSE06 missed the measured gap by 0.3 eV on average, and was up to about 1 eV too narrow in ionic ones."}, "notes": ["The change that spin–orbit coupling makes to the gap is from HSE06 made self-consistent with it.", "In our tests on 16 gaps under 4 eV, HSE06 with the coupling was 0.2 eV narrower than measured on average, and it can be 1 eV narrower in an ionic crystal."], "caution": "The crystal's structure or ground state is in some doubt; see the notes after the results.", "structure": {"cell": {"a": 5.453, "c": 11.308}, "sites": [["Zn", "2a", 0, 0, 0], ["Al", "4d", 0, 0.5, 0.25], ["Se", "8i", 0.2369, 0.2369, 0.3775]], "relaxed_in": "r²SCAN", "starting_structure": "a calculated one from the Alexandria database"}, "values": {"band_gap_eV": 3.08, "gap_type": "direct", "valence_top_at": "Γ", "conduction_bottom_at": "Γ", "least_direct_gap_eV": 3.08, "band_gap_with_spin_orbit_eV": 2.95, "least_direct_gap_with_spin_orbit_eV": 2.95}, "measured": ["Measured on ZnAl2Se4 (I-4): band gap 3.52 eV (13 K, optical energy gap).", "Measured on ZnAl2Se4 (I-4): band gap 3.68 eV (single crystal, 10 K, direct, from A exciton series limit, E||c, excitonic reflection spectra).", "Measured on ZnAl2Se4 (phase not stated): band gap 3.68 eV (single crystal, 10 K, direct, A exciton series limit, E||c, excitonic reflection spectra)."], "ground_state": {"method": "r²SCAN", "program": "dft", "energy_above_hull_meV_per_atom": 9, "band_gap_eV": 2.69, "magnetic_order": "none"}, "notes_on_the_results": {"notes": ["The remaining notes are on the crystal's structure and ground state.", "The crystal lies 9 meV per atom above another structure of this formula, a measured one (COD 1537366) in space group I-4."]}, "run_times": {"this_property": ["HSE06 single point with band energies (7 atoms, 75 k-points, bands at 4 k-points): 17 s on 16 vCPUs (AMD EPYC).", "r²SCAN+SOC single point with band energies (7 atoms, 32 k-points, with a search for the band edges over many further k-points): 10 s on 16 vCPUs (AMD EPYC).", "HSE06+SOC single point (7 atoms, 75 k-points): 79 s on 16 vCPUs (AMD EPYC).", "Together these used 28 vCPU-minutes."]}}